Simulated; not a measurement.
{"formula": "TiFe2Ir", "space_group": "P4/mmm", "property": "optical response and colour of a metal", "method": {"name": "r²SCAN", "program": "dft", "known_error": "In our tests on 21 metals, its reflectance near 633 nm missed the measured one by 4 percentage points in the median, but by 19 to 28 in copper, TiN and AuAl₂, and in an earlier test by 38 in VN."}, "notes": ["The spectrum is that of independent particles, without local fields or spin–orbit coupling. The free electrons' damping isn't calculated, but taken as 0.1 eV. The transitions between bands are smeared by 0.1 eV, and their lifetimes, which would smooth peaks and dips, are left out.", "A reflectance is a flat surface's at normal incidence, and the colour is that of its mirror reflection in daylight. They and ε are means over polarisations. The film is free-standing and has that mean ε, and the sunlight is AM1.5G. The sphere is far smaller than the wavelength, and a value for a range is a mean over photon energy.", "These are the figures of the magnetic order that is given, and can change much with that order. The plasma energy and colour can be far off if the moments are false.", "The lowest plasmon is taken as the first energy at which ε₁ rises through zero with an ε₂ under 2, or under 5 if that zero is sharp. The strongest peak of energy loss can lie far higher. Over 8 eV ε₁ often grazes zero, so the plasmon can be many eV wide, and another zero could have counted. Its energy hasn't been tested against measurement.", "The remaining notes are on the crystal's structure and ground state.", "r²SCAN puts the magnetic metals Cr, Fe and Co too low in energy beside many of their compounds, so one that has been made can seem unstable, most of all where that element is among its competing phases.", "r²SCAN can give a metal moments that are too large, or that the real one lacks, and can choose the wrong order."], "values": {"unscreened_plasma_energy_of_free_electrons_eV": 3.86, "least_unscreened_plasma_energy_over_polarisations_eV": 3.7, "polarisation_of_plasmon_and_onset": "none, as they are those of the mean ε", "lowest_plasmon_eV": 13.5, "interband_onset_eV": null, "reflectance_percent": {"450 nm": 59, "550 nm": 62, "633 nm": 61, "650 nm": 62}, "permittivity_at_633_nm": {"ε1": 2.8, "ε2": 34}, "interband_ε2": {"0.5 eV": 57, "0.75 eV": 47, "1 eV": 37, "1.25 eV": 37, "1.5 eV": 35, "2 eV": 32, "3 eV": 22, "5 eV": 8.4}, "colour_CIELAB": {"L*": 83, "a*": -3, "b*": 1, "C*": 3}, "sunlight_absorbed_by_an_opaque_piece_percent": 39, "daylight_through_a_10_nm_film_percent": 12, "width_of_hyperbolic_range_eV": 0.0, "absorption_of_a_small_sphere_in_water_um2_per_um3": {"400 to 700 nm": 9.4, "700 to 1350 nm": 3.3}, "mean_interband_ε2_from_800_to_2500_nm": 41}, "structure": {"cell": {"a": 3.625, "c": 4.094}, "sites": [["Ti", "1a", 0, 0, 0], ["Fe", "2e", 0, 0.5, 0.5], ["Ir", "1c", 0.5, 0.5, 0]], "relaxed_in": "r²SCAN", "starting_structure": "a calculated one from the Alexandria database"}, "ground_state": {"method": "r²SCAN", "program": "dft", "energy_above_hull_meV_per_atom": 106, "magnetic_order": "ferrimagnetic"}, "notes_on_the_results": {"notes": ["The free electrons' plasma energy is 3.86 eV (3.9 across c and 3.7 along c). The mean ε₁ first rises through zero at 0.63 eV, but with an ε₂ of 57 that is too damped to count as a plasmon. The lowest zero that is sharp, or has little loss, is the plasmon at 13.50 eV.", "The mean ε₂ of the transitions between bands is already over 1 at 0.3 eV, the lowest energy that is looked at, so no onset is given. A clear window, in which it stays under 1 just above the plasmon, is looked for only where the plasmon lies under 5 eV.", "At 633 nm, by axis, ε is 4.6 + 36i across c and −0.82 + 29i along c.", "The absorption of a small sphere of it in water has no strong, clear peak between 0.5 and 5 eV, but rises to 55 μm² per μm³ by 5 eV. The sphere's plasmon needs ε₁ near −3.5 and a small ε₂.", "From 0.63 eV to 0.97 eV, ε₁ is negative for one polarisation and positive for another, and that is the widest of several such stretches. But to count as hyperbolic it has to be larger in size than ε₂ in both, and no such range is 0.05 eV wide. Within that stretch it comes nearest at 0.84 eV, where ε is 10 + 44i across c and −6.0 + 48i along c."]}, "run_times": {"this_property": ["r²SCAN single point with independent-particle optics (4 atoms, 3,718 k-points, 1,859-point k-mesh for the optics, 71 bands, k·p interpolation between the k-points, spin-polarised): 2.1 min on 4 vCPUs (Intel Xeon)."]}}